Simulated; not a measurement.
{"property": "XPS core-level shifts at a defect", "host": "zinc-blende BAs", "formula": "BAs", "space_group": "F-43m", "defect": "Cu on a site of B", "symbol": "Cu_B(-2)", "charge": -2, "series": ["Core-level shifts of the host's atoms around a guest on a site of B in zinc-blende BAs"], "method": "Every value is calculated by DFT, and not measured, in the plane-wave PAW program VASP 6.6.1. The cell has 216 sites, on a lattice from r²SCAN in our DFT code, with one mean-value k-point, a cutoff of 320 eV, a finer grid for the density than usual and the PAW files As_GW, B_GW and Cu. The start is the lowest state of this charge in an earlier search of many sites, shapes and spins, in r²SCAN and HSE06. Its relaxation is in the meta-GGA r²SCAN, as a closed shell. That state's bonds, charges and core levels are used to choose at most three atoms, within 5.5 Å of the defect. On that structure, r²SCAN, the screened hybrid HSE06 and the GGA PBEsol give each one's binding energy as the difference of two total energies (ΔSCF), without and with a whole core hole. Its electron leaves the cell, the valence electrons relax, and the atoms and the other core electrons are held. The hole has no spin, and there is no spin–orbit coupling. Such an energy holds a constant of the PAW file, so only its shift is given, from a reference in the same supercell. Our own code aligns each cell with the perfect one by its far atoms' core levels, and takes out the potential of a charged defect's images, as Kumagai and Oba's point charges (Phys. Rev. B 89, 195205) in the crystal's calculated static permittivity. Bader charges are from critic2, with the smooth valence density summed in the whole density's basins, so they can differ from all-electron ones. The warm-ups start from neutral atoms' density, which in a charged cell draws a harmless warning from VASP's mixer (BRMIX).", "definitions": "A positive shift is to a higher binding energy. It's that between two peaks of one sample, with one Fermi level, in the limit of few defects. A defect that moves the Fermi level also moves all the peaks together, which isn't counted. A charged defect's own potential is counted, with no screening by free carriers or by a nearby defect of the other sign. The initial-state part is from the Kohn–Sham core level in the ground state, and the screening part is the rest, which is negative where the electrons screen the hole better than at the reference. The final state is the one that an SCF with a closed shell reached, and there are no satellites, widths or intensities. Few atoms lie beside a dilute defect, so a shift doesn't show that its peak could be seen. A small v is a vacancy.", "lab_check": "This method missed its lab check, whose mark was a mean miss of 25%. On 36 shifts of a host's atom with one or two known bonds changed, r²SCAN's mean miss was 0.63 eV, or 56% of the measured shifts' mean size (59% in HSE06 and 52% in PBEsol). Of the 34 that were measured at 0.3 eV or more, it gave 33 the right sign and 1 almost no shift, but it gave the smaller shift of Si–H in silicon the wrong sign. All are lines of O, C, Si, Ge or As, so no metal's line was checked, and none was measured at a lone defect in a bulk crystal. They are of the same bond at a surface, at an interface or in a film, where its strain, screening and charge differ. Our shift was too large in 13 of the 14 where our defect was charged (mostly O–H), and too small in 15 of the 22 where it was neutral. On 6 shifts between two forms of a guest, mostly in heavily doped or implanted samples, r²SCAN's mean miss was 2.55 eV (89%), with every sign right. Most of that miss is from two shifts in SiO₂ between forms of opposite charge, which it made about 2.5 times too large.", "known_error": "In our tests in r²SCAN, a cell about twice as large moved 35 shifts at 16 charged defects by a mean 0.02 eV (1.5% of their mean size) and at most 0.08, and 12 shifts at 6 neutral ones by a mean 0.04 eV (6%) and at most 0.15, at a deep defect in silicon. A cutoff of 600 eV with harder PAW files for the light elements moved 20 shifts by a mean 0.01 eV (0.7%). Like atoms' core levels in the perfect cells differ by up to 0.04 eV, and mostly by under 0.01, so a shift of under 0.1 eV means little. Searching 47 defects again, with three times the random moves, found a state that was over 0.1 eV lower at 5 of their 154 stable charges (3%), all in oxides.", "notes": ["Cu's own line isn't given, as this defect is the reference for Cu's other forms in this crystal.", "With one k-point, atoms that should be alike beside a deep defect in silicon can differ in their places and shifts, and the most shifted of them is the one given. This host has shown the same error.", "This PAW file for As freezes the shallow 3d shell that holds the hole, which can put its shifts off, above all beside O or F. ", "In our test on one pair of gas molecules, the frozen core of this PAW file for B made the B 1s shift 7% larger than all-electron ΔSCF's in PySCF."], "lines": [{"line": "As 3d", "atom": "As3", "which": "the As whose bonds the defect changes most, or one of several such, which is on or near a site of its own, 2.2 Å from the nearest part of the defect", "neighbours_in_r²SCAN": "3 B at 2.05 Å and 1 Cu at 2.21 Å", "against": "the line of As in the perfect crystal", "shift_eV": {"r²SCAN": -1.84, "HSE06": -1.88, "PBEsol": -1.75}, "agreement_between_methods": "The three methods agree on the sign. They span 0.13 eV, or 7% of their mean size.", "parts_in_r²SCAN_eV": {"initial_state": -1.81, "screening": -0.03}, "alignment_and_images_included_in_r²SCAN_eV": -0.55, "reference_sites_in_r²SCAN": [{"neighbours": "4 B at 2.07 Å", "Bader_charge_e": -0.17}]}, {"line": "B 1s", "atom": "B11", "which": "of the B at and around the defect, the one with the largest initial-state shift, which is on or near a site of its own, 3.4 Å from the nearest part of the defect", "neighbours_in_r²SCAN": "4 As at 2.05 to 2.08 Å", "against": "the line of B in the perfect crystal", "shift_eV": {"r²SCAN": -0.89, "HSE06": -0.9, "PBEsol": -0.86}, "agreement_between_methods": "The three methods agree on the sign. They span 0.04 eV, or 5% of their mean size.", "parts_in_r²SCAN_eV": {"initial_state": -0.88, "screening": -0.01}, "alignment_and_images_included_in_r²SCAN_eV": -0.54, "reference_sites_in_r²SCAN": [{"neighbours": "4 As at 2.07 Å", "Bader_charge_e": 0.17}]}], "structure_in_r²SCAN": {"shape": "One Cu lies on a 4-fold site of B, with 4 As at 2.21 Å.", "largest_force_eV_per_Å": 0.01, "triplet_above_the_closed_shell_at_this_structure_and_k_point_eV": 1.3, "nearest_and_most_shifted_atoms": {"columns": "atom, x, y and z (Å from the defect's middle), and initial-state shift (eV; As 3d and B 1s) from its own site in the perfect crystal, or for one of the defect's own atoms from its reference", "rows": ["Cu1 0.000 0.000 0.000 –", "As2 -1.273 -1.273 1.274 -1.78", "As3 1.273 1.273 1.276 -1.81", "As4 -1.276 1.273 -1.273 -1.81", "As5 1.273 -1.276 -1.273 -1.81", "B6 -0.029 -2.421 2.421 -0.87", "B7 -2.421 -2.421 0.029 -0.88", "B8 -2.421 -0.029 2.421 -0.87", "B9 2.421 -0.031 -2.421 -0.88", "B10 -0.031 2.421 -2.421 -0.88", "B11 2.421 2.421 0.031 -0.88", "B12 0.032 -2.423 -2.424 -0.88", "B13 2.424 -2.423 -0.031 -0.88", "B14 -2.423 0.032 -2.424 -0.88", "B15 2.424 0.032 2.424 -0.88", "B16 0.032 2.424 2.424 -0.88"]}, "primitive_cell_Å": ["2.3922 -2.3922 0.0000", "-2.3922 0.0000 -2.3922", "2.3922 2.3922 0.0000"], "supercell_matrix": [[-3, 0, 3], [-3, 0, -3], [-3, -6, -3]], "nearest_image_Å": 14.4}, "run_times": ["r²SCAN relaxation in VASP, with core levels and a triplet's single point (216 atoms): 626 s on 16 vCPUs (AMD EPYC).", "r²SCAN relaxation of the perfect cell in VASP, with core levels (216 atoms): 364 s on 16 vCPUs (AMD EPYC).", "r²SCAN single point in VASP, and its Bader charges in critic2, 2 runs (216 atoms): 306 to 651 s each on 16 vCPUs (AMD EPYC, Intel Xeon).", "r²SCAN single points without a core hole and with each, in VASP, from a semilocal warm-up, 3 runs (216 atoms): 257 to 791 s each on 16 vCPUs (AMD EPYC).", "HSE06 single point without a core hole, in VASP, from a semilocal warm-up, 2 runs (216 atoms): 730 to 847 s each on 16 vCPUs (AMD EPYC).", "HSE06 single point with a core hole, in VASP, from a semilocal warm-up, 4 runs (216 atoms): 814 to 1,069 s each on 16 vCPUs (AMD EPYC, Intel Xeon).", "PBEsol single points without a core hole and with each, in VASP, from a semilocal warm-up, 3 runs (216 atoms): 225 to 549 s each on 16 vCPUs (AMD EPYC).", "PBEsol single point without a core hole, in VASP, from a semilocal warm-up (216 atoms): 82 s on 16 vCPUs (AMD EPYC)."]}